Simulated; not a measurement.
{"formula": "Ag2Se2O7", "space_group": "C2/m", "property": "electric field gradients and quadrupole couplings", "method": {"name": "r²SCAN", "program": "dft", "known_error": "In our tests on 74 crystals, 83 quadrupole couplings of various elements lay typically 10% from the measured ones, and within 25% four times in five, though small ones can be far off."}, "notes": ["The gradients are for atoms at rest. Vzz is the tensor's principal value of largest size. A coupling is the size of eQVzz/h, for the isotope's tabulated quadrupole moment Q (Stone, IAEA, INDC(NDS)-0833, 2021). A site's number counts its element's sites in the structure's order.", "The remaining notes are on the crystal's structure and ground state.", "r²SCAN puts Cu's and Ag's filled d levels too high, so such a compound's gap is typically 0.8 to 1.5 eV too narrow, and can close."], "caution": "Some of these results are doubtful; see the notes after them.", "values": {"sites": {"Ag": {"Vzz_1e21_V_per_m2": -3.08, "asymmetry": 0.87}, "Se": {"Vzz_1e21_V_per_m2": 16.8, "asymmetry": 0.02}, "O1": {"Vzz_1e21_V_per_m2": 23.3, "asymmetry": 0.01, "Vzz_axis": "towards a neighbouring Se", "isotope": "17O", "quadrupole_coupling_size_MHz": 14.4, "highest_NQR_line_MHz": 4.32}, "O2": {"Vzz_1e21_V_per_m2": 18.7, "asymmetry": 0.01, "Vzz_axis": "towards a neighbouring Se", "isotope": "17O", "quadrupole_coupling_size_MHz": 11.6, "highest_NQR_line_MHz": 3.47}, "O3": {"Vzz_1e21_V_per_m2": 18.5, "asymmetry": 0.31, "Vzz_axis": "towards a neighbouring Se", "isotope": "17O", "quadrupole_coupling_size_MHz": 11.5, "highest_NQR_line_MHz": 3.38}}}, "structure": {"cell": {"a": 7.295, "b": 9.28, "c": 4.999, "beta": 99.85}, "sites": [["Ag", "4g", 0, 0.2997, 0], ["Se", "4i", 0.2263, 0, 0.4151], ["O", "2c", 0, 0, 0.5], ["O", "4i", 0.3648, 0, 0.7075], ["O", "8j", 0.2344, 0.1472, 0.2394]], "relaxed_in": "r²SCAN", "starting_structure": "a calculated one from the Alexandria database"}, "ground_state": {"method": "r²SCAN", "program": "dft", "energy_above_hull_meV_per_atom": 57, "magnetic_order": "none"}, "notes_on_the_results": {"notes": ["By Löwdin's projections, O1's p orbital along the axis of Vzz holds 1.32 electrons, and the two across it 1.87 each on average; O2's p orbital along the axis of Vzz holds 1.35 electrons, and the two across it 1.80 each on average; O3's p orbital along the axis of Vzz holds 1.35 electrons, and the two across it 1.80 each on average. These counts move charge from anions to cations, so they compare only between sites with like neighbours, and to about 0.03 electron. In our tests such counts followed large changes of a gradient, but not always those of about 10%.", "Where the asymmetry is near 1, Vzz's sign and axis say little.", "The remaining notes are on the crystal's structure and ground state.", "Another structure of this formula, one built by analogy with a form of Ag₂S₂O₇, in space group P-1, lies 37 meV per atom below the crystal."]}, "run_times": {"this_property": ["r²SCAN single point with electric field gradients (11 atoms, 250 k-points): 15 s on 4 vCPUs (AMD EPYC).", "r²SCAN single point (11 atoms, 250 k-points): 21 s on 4 vCPUs (AMD EPYC).", "Together these used 2.4 vCPU-minutes."]}}